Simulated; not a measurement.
{"material": "amorphous Ge₆₀Bi₃₄Si₆ oxide", "family": "optical oxide films and glasses", "design": {"base": "Ge", "second": "Si", "second_percent": 6, "third": "Bi", "third_percent": 34, "fourth": null, "fourth_percent": 0}, "nominal_atomic_percent": {"Bi": 12.01, "Ge": 21.2, "O": 64.66, "Si": 2.12}, "method": "One cell of this glass, which learned potentials quenched from the melt and DFT then relaxed. One cell's values scatter about the glass's. Springs kept the hot anions from pairing. So fast a quench leaves more disorder than a real glass has, and the composition may really crystallise or unmix. VASP then calculated the cells in r²SCAN+rVV10 at one k-point, without spin. A cell counts as relaxed if no force is over 0.15 eV/Å. A learned potential proposes how the ions follow a strain or a field, and directions in which it slides are pinned. That can leave one cell's modulus a fifth too high. The moduli are Voigt's averages, an upper bound. Neighbours are counted within 1.32 times the cation's usual distance to its three nearest anions, and their means are over the cations. The mean bond length averages each kind of bond's median. The formation energy is from the elements' crystals and molecules, whose runs had their own cutoff and k-meshes, with no correction. The electrons' responses are plain r²SCAN's. ε∞ and the Born charges are from our DFT code, by perturbation theory on a 3×3×3 mesh, and the ions' part of κ from its r²SCAN+rVV10 forces at one k-point. For the charges and the ions' part, our DFT code first relaxed each cell's atoms and volume again, in r²SCAN+rVV10. ε∞, the other values and any relaxed structure shown are of the cells as VASP had relaxed them. The spectrum is VASP's, of independent electrons on a 2×2×2 mesh, with the empty bands raised by HSE06's shift. Tauc's line is fitted where α is 30,000 to 200,000 per cm, and no gap is given where it ends well below the cells' lowest transitions. The index is at 633 nm, from our DFT code's ε∞, with that spectrum's dispersion.", "check_against_measurements": {"summary": "Against measurements on dense films and bulk glasses of oxides and oxynitrides, this method's mean error, and its root-mean-square error in a change, were: density 1% low and 5% (45 cases); Young's modulus 18% low and 21% (29 cases); index 1% high and 3% (34 cases); dielectric constant κ 3% low and 37% (76 cases); Tauc gap 13% low and 23% (31 cases, and 1 with no value). Over amorphous materials of all sorts, they were 1% high and 2% for 50 bond lengths, and 1% high and 13% for 53 coordination numbers. No formation energy or thermal conductivity was compared. Those cases had ε∞, the Born charges and the forces from VASP, so the index and κ with our DFT code's haven't been compared with measurements.", "properties": {"density": {"bar": "met", "least_change_taken_as_resolved": "12%"}, "Young's modulus": {"bar": "missed, with an error in a change of 21% (23% among films), against a bar of 11% and 64% for predicting no change", "least_change_taken_as_resolved": "26%"}, "refractive index": {"bar": "missed, with an error in a change of 4.1% among films, against a bar of 3.5% and 19% for predicting no change", "least_change_taken_as_resolved": "7%"}, "dielectric constant κ": {"bar": "missed, with an error in a change of 37% (45% among films), against a bar of 15% and 90% for predicting no change", "least_change_taken_as_resolved": "57%"}, "Tauc gap": {"bar": "missed, with an error in a change of 23%, against a bar of 9% and 39% for predicting no change", "least_change_taken_as_resolved": "26%"}, "mean bond length": {"bar": "missed, with an error in a change of 2.7% among films, against a bar of 2% and 22% for predicting no change", "least_change_taken_as_resolved": "4%"}, "mean coordination number": {"bar": "missed, with an error in a change of 13% (15% among films), against a bar of 10% and 69% for predicting no change", "least_change_taken_as_resolved": "17%"}}}, "atoms_in_the_cell": {"Bi": 12, "Ge": 21, "O": 64, "Si": 2}, "density_g_per_cm3": 5.678, "mean_coordination": 4.514, "mean_bond_length_angstrom": 1.959, "formation_energy_ev_per_atom": -1.695, "static_dielectric_constant": 13.609, "refractive_index": 1.929, "tauc_gap_ev": 4.313, "electronic_dielectric_constant": 3.58, "hse06_gap_between_levels_at_gamma_ev": 4.521, "failures": ["It gave no elastic constants. They came out unstable, which this method's noise can cause."], "structure_from_the_learned_potential": {"cubic_cell_side_angstrom": 11.612, "positions_angstrom": {"Bi": [[10.487, 7.808, 3.206], [8.818, 9.25, 0.689], [8.366, 10.278, 4.818], [9.899, 1.974, 11.438], [0.732, 6.356, 7.52], [2.135, 1.134, 6.453], [7.192, 3.17, 9.359], [3.588, 4.813, 10.981], [0.518, 9.859, 8.539], [7.254, 5.178, 1.489], [3.5, 10.63, 3.25], [0.398, 10.549, 1.128]], "Ge": [[6.244, 6.808, 4.436], [8.874, 8.285, 8.2], [6.725, 0.149, 2.487], [6.919, 0.138, 10.918], [10.107, 3.849, 2.696], [0.835, 7.651, 10.852], [3.615, 5.712, 3.475], [1.208, 3.944, 3.793], [5.382, 9.531, 5.831], [3.884, 3.192, 5.063], [7.281, 11.244, 7.831], [4.088, 5.025, 7.651], [4.29, 10.491, 8.364], [10.354, 3.623, 7.685], [10.091, 0.687, 7.096], [6.484, 6.342, 9.286], [4.848, 1.833, 0.763], [5.095, 8.922, 10.799], [8.278, 5.663, 6.636], [1.795, 2.221, 0.91], [10.171, 5.612, 0.344]], "O": [[6.652, 6.761, 2.778], [10.465, 11.337, 5.617], [8.19, 9.739, 7.507], [6.518, 9.905, 10.713], [11.19, 6.433, 10.823], [11.38, 9.672, 3.819], [7.762, 7.59, 9.345], [10.943, 2.192, 6.807], [6.497, 10.901, 5.98], [8.347, 0.789, 6.945], [10.095, 10.975, 0.541], [3.862, 9.742, 5.064], [0.668, 9.404, 10.904], [7.52, 11.269, 0.968], [2.1, 7.249, 0.384], [7.993, 0.326, 3.64], [7.129, 5.613, 5.344], [1.433, 11.378, 4.997], [4.317, 8.828, 0.757], [5.861, 1.641, 2.188], [5.613, 0.049, 8.347], [4.947, 9.118, 7.471], [3.25, 1.248, 1.184], [11.043, 5.141, 1.815], [0.358, 9.296, 6.407], [6.594, 4.967, 10.417], [3.836, 9.75, 9.871], [3.886, 3.992, 9.05], [8.81, 6.597, 0.917], [9.58, 4.539, 6.39], [8.545, 4.497, 3.022], [1.541, 2.792, 2.555], [5.628, 10.506, 3.01], [5.258, 0.729, 11.078], [9.029, 7.257, 6.753], [1.957, 3.54, 11.416], [4.895, 3.504, 0.365], [3.909, 6.408, 1.901], [5.256, 6.28, 7.977], [4.267, 4.05, 3.568], [0.621, 1.08, 0.353], [1.866, 5.585, 3.628], [8.773, 9.043, 2.861], [0.094, 4.511, 8.318], [7.609, 5.194, 8.169], [2.832, 11.191, 7.744], [5.388, 7.241, 10.469], [4.712, 3.898, 6.42], [9.369, 4.163, 11.441], [1.494, 7.373, 9.23], [9.309, 2.955, 8.915], [10.09, 2.31, 1.911], [7.94, 0.085, 9.469], [7.642, 1.942, 11.205], [11.129, 3.9, 4.149], [2.622, 5.703, 7.027], [2.089, 3.388, 5.226], [4.497, 6.605, 4.684], [6.551, 8.399, 5.134], [2.627, 8.704, 2.638], [10.934, 8.426, 1.308], [3.886, 1.448, 5.209], [10.868, 11.576, 8.452], [10.443, 8.531, 8.873]], "Si": [[0.167, 10.362, 5.226], [3.219, 7.836, 1.419]]}}, "structure_relaxed_by_dft": {"cubic_cell_side_angstrom": 11.435, "positions_angstrom": {"Bi": [[9.865, 7.262, 2.763], [8.509, 9.139, 0.254], [8.423, 9.881, 4.632], [9.906, 1.489, 11.026], [0.76, 6.368, 7.462], [1.824, 1.001, 5.989], [7.347, 3.422, 9.44], [3.671, 4.817, 10.773], [0.691, 9.837, 8.737], [6.911, 5.1, 1.471], [3.495, 10.388, 3.19], [0.284, 10.333, 1.331]], "Ge": [[6.254, 6.618, 4.607], [8.83, 8.427, 8.21], [6.821, 0.115, 2.52], [6.744, 0.092, 10.724], [9.853, 3.545, 2.437], [0.521, 7.544, 10.932], [3.571, 5.61, 3.436], [1.088, 3.9, 3.683], [5.348, 9.444, 5.846], [3.794, 3.044, 4.867], [7.207, 11.154, 7.661], [4.106, 5.025, 7.387], [4.212, 10.724, 8.252], [10.531, 3.559, 7.613], [9.961, 0.693, 7.066], [6.276, 6.527, 9.085], [4.907, 1.868, 0.912], [4.641, 8.93, 10.571], [8.435, 5.716, 6.765], [1.881, 2.096, 0.921], [9.735, 5.408, 0.044]], "O": [[6.805, 6.678, 2.978], [10.317, 11.027, 5.659], [8.338, 9.781, 7.213], [6.153, 9.716, 10.831], [10.808, 6.224, 10.397], [10.744, 9.021, 4.123], [7.457, 7.876, 9.176], [10.861, 2.145, 6.569], [6.456, 10.826, 5.929], [8.245, 1.044, 7.062], [9.98, 10.783, 0.226], [3.839, 9.494, 5.026], [0.968, 9.323, 11.022], [7.478, 11.058, 0.929], [1.846, 6.863, 0.493], [8.164, 0.261, 3.602], [7.331, 5.512, 5.437], [1.313, 10.788, 4.647], [3.874, 8.732, 0.695], [6.038, 1.667, 2.244], [5.619, 0.361, 8.314], [4.903, 9.249, 7.537], [3.359, 1.309, 1.524], [10.69, 4.793, 1.401], [0.47, 9.093, 6.615], [6.216, 5.277, 10.349], [3.566, 10.051, 9.738], [3.954, 4.049, 8.83], [8.588, 6.515, 0.888], [9.795, 4.682, 6.457], [8.284, 4.179, 2.794], [1.293, 2.674, 2.48], [5.688, 10.325, 3.073], [5.142, 0.784, 10.993], [9.197, 7.31, 6.866], [2.152, 3.321, 11.186], [5.039, 3.516, 0.414], [3.914, 6.385, 1.905], [5.448, 6.168, 7.539], [4.16, 3.921, 3.366], [0.844, 0.816, 0.338], [1.804, 5.519, 3.514], [8.623, 8.935, 2.447], [0.536, 4.347, 8.175], [7.809, 5.407, 8.366], [2.753, 11.349, 7.565], [4.825, 7.349, 9.884], [4.617, 3.773, 6.206], [8.626, 4.11, 11.109], [1.284, 7.488, 9.245], [9.453, 2.962, 8.834], [9.93, 1.991, 1.696], [7.822, 10.991, 9.4], [7.679, 1.692, 10.878], [10.805, 3.896, 3.921], [2.708, 5.916, 6.882], [1.999, 3.338, 5.11], [4.502, 6.345, 4.72], [6.502, 8.197, 5.35], [2.352, 8.499, 2.678], [10.798, 8.081, 1.005], [3.701, 1.297, 4.877], [10.781, 0.157, 8.489], [10.186, 8.766, 9.243]], "Si": [[0.083, 9.872, 5.263], [2.922, 7.647, 1.437]]}}, "run_times": ["r²SCAN response to a field in our DFT code, 8 runs (99 atoms): 30 to 40 s each on one H100.", "r²SCAN+rVV10 relaxation in our DFT code, 4 runs (99 atoms): 48 to 93 s each on 8 vCPUs (AMD EPYC).", "r²SCAN+rVV10 force constants in our DFT code, along moves proposed by the learned potential PET-MAD-S 1.6, 4 runs (99 atoms): 158 to 753 s each on 8 vCPUs (AMD EPYC, Intel Xeon)."]}